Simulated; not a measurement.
{"material": "amorphous SiO₂/largely crystalline HfO₂ with an oxide layer of 50% Be and 50% C, at 3.6×10¹⁴ cations/cm²", "family": "thinner and thicker dipole layers between amorphous silica and largely crystalline hafnia", "design": {"dopant": "Be", "codopant": "C", "share": 50, "cations": 4}, "added_cations_1e14_per_cm2": {"Be": 1.81, "C": 1.81}, "method": "Learned potentials made this structure. NEP89 quenched the two films, and PET-MAD relaxed them, and then, with every mass set to 25 u, melted the middle of the stack at 5000 K, held it at 3200 K for 4.5 ps, cooled it to 1400 K in 9 ps and then to 100 K, and relaxed it. r²SCAN at 500 eV (PAW, Γ point, dipole correction) then relaxed it for up to 12 steps, towards 0.12 eV/Å. Atoms tagged 0 stayed where the potentials put them, and those tagged 2 moved as one body. The undoped stacks' and crystalline oxides' values were calculated beforehand in the DFT code, with the same PAW files. A threshold shift is the vacuum step of a blank, which is the same stack with a layer of HfO₂, less this stack's. In trials with C alone, at eight cations a cell, no chain of bonds joined the silica to the hafnia in 12 of 16 cells. The shift of such a cell is that of two separate faces with the oxide between them, and not of a bonded gate stack. About half of the carbon was free CO₂. The blank's layer has as many cations as this one. What HSE06 adds to the blank is taken from a blank with eight. No cell was tested for whether bonds still join the silica to the hafnia.", "check_against_measurements": "At this dose the method failed its check. With La, Al and Y, mean shifts from the blank were 0.165 V off, where predicting no shift gives 0.166, though the three came out in the measured order. From the stack with no layer, which wasn't the check's zero, they were 0.05 V off. The measured values were interpolated or scaled from other doses, and the other elements and quantities are unchecked at this one. No measured shift was compared for Be. No measured shift was compared for C.", "limits": "There is no silicon channel, gate metal or fixed charge, and the layer was put at the interface by hand. The potentials have no explicit long-range electrostatics. PET-MAD's energies favour large dipoles more than r²SCAN's do, so it probably exaggerates differences between layers. The slab's free faces can set its gap. The melt's height is fixed by an assumed volume for each oxide, which the added thickness mostly repeats.", "note": "This is one small glass. Its step scatters from glass to glass by 0.6 to 1.2 V, depending on the layer, so only the mean of many is a prediction. A state's shares are as the DFT code divides it among the atoms, and another division would give other shares.", "zero_of_the_shifts": "The blank only adds HfO₂ to HfO₂, which should shift nothing, yet its vacuum step lies 0.21 ± 0.05 V from that of the stack with no layer, for an unknown cause. So the zero of these shifts is unsure by about that much, and those from the blank were mostly more negative than the measured ones. This layer's mean shift is negative from the blank and positive from the stack with no layer, so the calculation doesn't show which way it moves a threshold.", "threshold_shift_of_all_cells_V": {"mean": -0.078, "standard_error": 0.097, "cells": 120, "mean_from_the_stack_with_no_layer": 0.145}, "r2SCAN": {"vacuum_step_hafnia_less_silica_eV": -1.354, "slab_gap_eV": 4.25, "highest_filled_state_shares": {"O": 0.96, "Si": 0.0, "Hf": 0.04, "C": 0.0, "Be": 0.0}, "lowest_empty_state_shares": {"O": 0.42, "Si": 0.0, "Hf": 0.52, "C": 0.05, "Be": 0.0}, "threshold_shift_V": -0.514, "largest_force_left_eV_per_angstrom": 0.768, "dopants": {"Be": {"effective_coordination_number": 2.87, "oxygen_bond_angstrom": 1.547, "share_of_its_oxygens_on_Si": 0.86, "share_of_its_oxygens_on_Hf": 0.29}, "C": {"effective_coordination_number": 2.96, "oxygen_bond_angstrom": 1.271, "share_of_its_oxygens_on_Si": 0.0, "share_of_its_oxygens_on_Hf": 1.0}}, "Si_O_Si_bridges": 43, "oxygens_on_one_Si": 10, "O_O_bonds": 0}, "structure_from_the_learned_potentials": {"cell_angstrom": [10.5, 10.5, 28.0], "elements": "O O O O Si O O Si Si Si O O Si O O O O Si Si O O O O O Si Si O Si O O O O O Si Si Si O Si Si Si Si O O O O O O Si O O O O O O O O O O Si Si Si O O Si O O Si O O O Si O O O Hf O O Hf O O O Hf O O Hf O Hf Hf O O O O Hf Hf Hf O O O Hf Hf O O O O O O O Hf Hf Hf Hf O O Hf Hf O O O O Hf O O Hf Hf O Hf O Hf O O O Hf O O O O O O Hf O O O O O O O C Be O C O Be O O", "tags": "0100101111100111011011101001101010000000011100100110101000010000011011102121121212222122211211122112222222111111122211111211211212121212222212111111111111", "positions_angstrom": [[6.782, 2.084, 7.562], [9.311, 8.374, 10.972], [2.41, 1.189, 8.36], [6.141, 0.869, 5.323], [1.27, 7.419, 11.783], [6.708, 7.78, 6.591], [5.257, 7.456, 12.343], [1.146, 2.821, 11.55], [10.368, 5.306, 9.881], [6.421, 8.465, 11.894], [4.61, 4.874, 12.259], [4.824, 8.987, 5.444], [7.979, 6.825, 7.009], [4.704, 1.849, 14.9], [4.577, 6.148, 10.035], [0.802, 6.51, 10.504], [10.348, 5.186, 8.245], [4.127, 3.455, 11.615], [8.428, 7.426, 9.989], [9.706, 1.882, 7.965], [2.57, 3.394, 12.041], [1.102, 9.101, 11.792], [8.86, 5.843, 10.275], [5.014, 4.557, 7.76], [5.251, 0.743, 11.132], [10.426, 5.354, 6.629], [1.465, 5.712, 6.177], [0.544, 3.02, 14.5], [1.857, 9.581, 9.542], [2.702, 5.34, 8.455], [0.367, 3.858, 10.533], [10.083, 3.88, 6.073], [0.326, 2.718, 12.935], [9.359, 0.531, 8.799], [7.016, 2.098, 5.95], [4.957, 0.007, 6.051], [5.346, 5.989, 5.501], [6.513, 0.741, 8.42], [1.21, 9.049, 8.083], [5.143, 7.518, 6.111], [9.977, 2.309, 6.419], [6.918, 7.87, 10.454], [1.504, 1.27, 11.11], [0.256, 4.572, 14.791], [9.336, 6.486, 6.134], [7.905, 10.429, 8.438], [4.963, 2.117, 11.993], [2.366, 6.455, 7.328], [0.948, 1.643, 6.084], [3.945, 0.138, 10.502], [6.238, 1.195, 9.924], [7.331, 5.355, 7.199], [0.504, 7.068, 13.18], [8.602, 1.874, 5.61], [4.115, 3.575, 9.986], [1.222, 7.476, 7.873], [6.362, 3.542, 5.55], [3.753, 7.246, 6.974], [2.174, 0.802, 6.764], [4.299, 6.367, 11.642], [5.979, 4.816, 6.479], [10.334, 9.829, 8.358], [5.356, 10.391, 7.649], [4.13, 4.898, 9.076], [1.809, 9.721, 6.736], [2.826, 6.986, 11.901], [3.178, 1.432, 15.137], [3.577, 0.885, 5.943], [9.841, 0.479, 10.376], [2.204, 0.337, 14.423], [0.838, 10.323, 10.746], [8.545, 7.534, 8.329], [7.558, 5.597, 20.85], [1.885, 8.503, 15.829], [2.306, 6.716, 21.147], [3.174, 5.354, 16.735], [4.862, 3.415, 17.818], [9.308, 1.465, 21.148], [3.818, 8.254, 16.902], [7.556, 8.124, 20.658], [2.03, 1.055, 19.099], [4.056, 4.133, 22.247], [4.048, 2.876, 20.664], [5.807, 8.089, 22.61], [2.306, 1.468, 21.149], [6.089, 9.091, 15.597], [5.809, 6.715, 21.142], [4.056, 9.382, 22.245], [2.309, 5.282, 22.677], [10.482, 3.248, 17.607], [9.364, 6.111, 19.055], [0.554, 8.123, 20.661], [9.059, 7.28, 17.446], [0.456, 10.091, 15.11], [3.983, 4.981, 18.683], [5.81, 5.281, 22.671], [0.555, 2.874, 20.666], [9.547, 9.793, 13.695], [5.542, 1.91, 16.871], [5.808, 1.466, 21.147], [9.308, 2.838, 22.619], [2.304, 8.09, 22.617], [5.807, 0.03, 22.674], [2.308, 0.032, 22.675], [4.056, 0.351, 20.855], [7.556, 2.873, 20.663], [7.186, 8.23, 18.049], [9.115, 1.817, 16.965], [7.698, 10.011, 18.69], [1.831, 2.23, 17.564], [0.846, 6.452, 15.035], [4.902, 6.053, 15.517], [2.045, 8.862, 18.027], [0.557, 9.378, 22.246], [7.558, 9.378, 22.244], [9.308, 0.028, 22.675], [2.828, 6.104, 14.708], [9.291, 0.94, 18.952], [2.258, 6.212, 19.09], [7.932, 8.908, 15.015], [0.286, 6.168, 16.994], [7.558, 0.348, 20.857], [0.627, 5.075, 18.666], [5.764, 7.494, 16.783], [9.306, 8.087, 22.613], [0.645, 10.019, 18.876], [0.561, 0.447, 17.019], [7.559, 4.132, 22.244], [6.146, 0.708, 18.443], [9.306, 5.281, 22.673], [5.377, 6.368, 18.554], [0.558, 4.13, 22.25], [2.254, 3.771, 18.656], [5.806, 2.841, 22.615], [8.335, 10.402, 16.563], [0.558, 0.347, 20.856], [0.559, 5.596, 20.857], [2.306, 2.84, 22.62], [9.309, 6.714, 21.144], [4.048, 8.126, 20.661], [7.665, 7.037, 15.925], [4.056, 5.599, 20.856], [9.564, 8.888, 18.506], [10.114, 1.824, 15.152], [6.009, 10.039, 11.946], [7.646, 8.392, 13.004], [3.66, 5.828, 15.655], [2.972, 0.316, 9.422], [3.353, 1.132, 16.76], [2.607, 8.545, 16.922], [2.047, 2.73, 15.252], [9.086, 8.873, 12.433], [9.91, 8.236, 15.69], [7.39, 2.582, 16.592]]}, "structure_after_r2SCAN": {"cell_angstrom": [10.5, 10.5, 28.0], "elements": "O O O O Si O O Si Si Si O O Si O O O O Si Si O O O O O Si Si O Si O O O O O Si Si Si O Si Si Si Si O O O O O O Si O O O O O O O O O O Si Si Si O O Si O O Si O O O Si O O O Hf O O Hf O O O Hf O O Hf O Hf Hf O O O O Hf Hf Hf O O O Hf Hf O O O O O O O Hf Hf Hf Hf O O Hf Hf O O O O Hf O O Hf Hf O Hf O Hf O O O Hf O O O O O O Hf O O O O O O O C Be O C O Be O O", "tags": "0100101111100111011011101001101010000000011100100110101000010000011011102121121212222122211211122112222222111111122211111211211212121212222212111111111111", "positions_angstrom": [[6.782, 2.084, 7.562], [9.187, 8.289, 10.929], [2.41, 1.189, 8.36], [6.141, 0.869, 5.323], [1.17, 7.343, 11.856], [6.708, 7.78, 6.591], [5.093, 7.425, 12.287], [1.083, 2.64, 11.374], [10.267, 5.218, 9.876], [6.264, 8.369, 11.759], [4.478, 4.803, 12.234], [4.824, 8.987, 5.444], [7.979, 6.825, 7.009], [4.323, 1.333, 14.684], [4.545, 6.128, 10.043], [0.638, 6.376, 10.653], [10.348, 5.186, 8.245], [4.036, 3.38, 11.576], [8.326, 7.337, 9.945], [9.706, 1.882, 7.965], [2.46, 3.24, 11.956], [0.943, 9.012, 11.803], [8.739, 5.746, 10.214], [5.014, 4.557, 7.76], [5.234, 0.708, 11.094], [10.426, 5.354, 6.629], [1.465, 5.712, 6.177], [0.173, 2.55, 14.209], [1.816, 9.486, 9.57], [2.702, 5.34, 8.455], [0.277, 3.736, 10.451], [10.083, 3.88, 6.073], [0.178, 2.241, 12.633], [9.359, 0.531, 8.799], [7.016, 2.098, 5.95], [4.957, 0.007, 6.051], [5.346, 5.989, 5.501], [6.513, 0.741, 8.42], [1.21, 9.049, 8.083], [5.143, 7.518, 6.111], [9.977, 2.309, 6.419], [6.789, 7.772, 10.335], [1.566, 1.122, 10.859], [0.074, 4.143, 14.393], [9.336, 6.486, 6.134], [7.905, 10.429, 8.438], [4.917, 2.077, 11.962], [2.366, 6.455, 7.328], [0.948, 1.643, 6.084], [3.951, 0.098, 10.447], [6.247, 1.202, 9.926], [7.331, 5.355, 7.199], [0.53, 7.11, 13.362], [8.602, 1.874, 5.61], [4.063, 3.551, 9.956], [1.222, 7.476, 7.873], [6.362, 3.542, 5.55], [3.753, 7.246, 6.974], [2.174, 0.802, 6.764], [4.175, 6.293, 11.628], [5.979, 4.816, 6.479], [10.334, 9.829, 8.358], [5.356, 10.391, 7.649], [4.13, 4.898, 9.076], [1.809, 9.721, 6.736], [2.715, 6.923, 11.866], [2.822, 0.835, 14.906], [3.577, 0.885, 5.943], [9.783, 0.434, 10.395], [1.986, -0.331, 14.189], [0.748, 10.185, 10.689], [8.545, 7.534, 8.329], [7.011, 4.964, 20.546], [1.714, 7.722, 15.748], [1.759, 6.083, 20.842], [2.614, 4.976, 16.341], [4.346, 2.945, 17.475], [8.761, 0.831, 20.844], [3.527, 7.711, 17.006], [7.009, 7.49, 20.354], [1.466, 0.468, 18.783], [3.509, 3.499, 21.942], [3.501, 2.242, 20.359], [5.26, 7.455, 22.305], [1.759, 0.834, 20.844], [5.655, 8.396, 15.295], [5.261, 6.081, 20.837], [3.509, 8.748, 21.94], [1.762, 4.649, 22.372], [9.982, 2.591, 17.403], [8.818, 5.423, 18.772], [0.006, 7.489, 20.356], [8.626, 6.632, 17.208], [0.334, 9.163, 14.789], [3.438, 4.471, 18.372], [5.263, 4.647, 22.366], [0.008, 2.24, 20.361], [9.285, 9.461, 13.651], [5.085, 1.402, 16.669], [5.261, 0.832, 20.842], [8.76, 2.204, 22.314], [1.757, 7.456, 22.312], [5.26, -0.604, 22.369], [1.761, -0.602, 22.37], [3.509, -0.283, 20.55], [7.009, 2.239, 20.358], [6.726, 7.643, 17.77], [8.641, 1.248, 16.578], [7.179, 9.449, 18.401], [1.342, 1.615, 17.237], [0.725, 5.863, 15.004], [4.562, 5.333, 15.312], [1.599, 8.299, 17.884], [0.01, 8.745, 21.941], [7.01, 8.744, 21.939], [8.761, -0.606, 22.37], [2.609, 5.449, 14.243], [8.806, 0.321, 18.64], [1.698, 5.582, 18.789], [7.554, 8.38, 14.895], [-0.175, 5.466, 16.771], [7.01, -0.285, 20.552], [0.075, 4.348, 18.453], [5.382, 6.846, 16.538], [8.759, 7.453, 22.308], [0.075, 9.46, 18.543], [0.076, -0.22, 16.563], [7.012, 3.498, 21.939], [5.61, 0.172, 18.25], [8.759, 4.647, 22.368], [4.929, 5.751, 18.334], [0.01, 3.496, 21.945], [1.789, 3.171, 18.277], [5.259, 2.207, 22.31], [7.736, 9.864, 16.361], [0.01, -0.287, 20.551], [0.012, 4.962, 20.552], [1.759, 2.206, 22.316], [8.762, 6.081, 20.839], [3.501, 7.492, 20.356], [7.275, 6.422, 15.683], [3.509, 4.966, 20.551], [9.042, 8.262, 18.272], [9.512, 1.672, 14.845], [5.993, 9.967, 11.868], [7.457, 8.118, 12.856], [3.308, 5.229, 15.273], [2.764, 0.499, 9.638], [2.946, 0.552, 16.53], [2.311, 7.918, 16.908], [1.609, 2.081, 15.006], [8.843, 8.712, 12.357], [9.542, 7.646, 15.569], [6.92, 2.055, 16.382]]}, "run_times": ["melt and quench of 2 cells with the learned potential PET-MAD, 64 runs (154 atoms): 2,190 to 4,213 s each on 4 vCPUs (AMD EPYC, Intel Xeon).", "r²SCAN relaxation, 121 runs (154 atoms): 111 to 4,008 s each on 16 vCPUs (AMD EPYC, Intel Xeon).", "HSE06 single point, 4 runs (154 atoms): 328 to 388 s each on 16 vCPUs (AMD EPYC)."]}